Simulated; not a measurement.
{"formula": "VCrRuGe", "space_group": "F-43m", "property": "magnetic ordering temperature, exchange couplings and magnons", "method": {"name": "r²SCAN linear response, with a classical Monte Carlo", "program": "The DFT code and UppASD 6.0.2"}, "notes": ["The spins are turned slightly, with all the electrons free to relax, and the energy is mapped on E = −Σ J e·e over pairs of unit vectors, so a positive J favours parallel spins.", "The Curie–Weiss temperature is much rougher than an ordering temperature, and can have the wrong sign where couplings compete.", "A coupling's neighbours are the number of such pairs that an atom of its first site has, on average.", "The remaining notes are on the crystal's structure and ground state.", "r²SCAN puts the magnetic metals Cr, Fe and Co too low in energy beside many of their compounds, so one that has been made can seem unstable, most of all where that element is among its competing phases.", "r²SCAN can give a metal moments that are too large, or that the real one lacks, and can choose the wrong order."], "caution": "Some of these results are doubtful; see the notes after them.", "structure": {"cell": {"a": 5.942}, "sites": [["V", "4a", 0, 0, 0], ["Cr", "4c", 0.25, 0.25, 0.25], ["Ru", "4d", 0.75, 0.75, 0.75], ["Ge", "4b", 0.5, 0.5, 0.5]], "relaxed_in": "r²SCAN", "starting_structure": "a calculated one from the Open Quantum Materials Database"}, "values": {"curie_temperature_K": 1020, "mean_field_temperature_K": 1540, "curie_weiss_temperature_K": -1600, "model_keeps_the_order": true, "magnon_bandwidth_meV": 1090, "spin_wave_stiffness_meV_Å2": 2100, "exchange_stiffness_pJ_per_m": 16, "mean_spins_with_what_they_induce_μB": {"V": 0.72, "Cr": 1.72}, "chief_couplings": [{"pair": "V–Cr", "distance_Å": 2.57, "neighbours": 4, "spins": "opposed", "J_meV": -99.4}, {"pair": "V–Cr", "distance_Å": 4.93, "neighbours": 12, "spins": "opposed", "J_meV": -5.2}, {"pair": "V–V", "distance_Å": 4.2, "neighbours": 12, "spins": "parallel", "J_meV": -6.0}, {"pair": "Cr–Cr", "distance_Å": 4.2, "neighbours": 12, "spins": "parallel", "J_meV": -6.4}]}, "ground_state": {"method": "r²SCAN", "program": "dft", "energy_above_hull_meV_per_atom": 59, "magnetic_order": "ferrimagnetic"}, "notes_on_the_results": {"notes": ["In this calculation it is a metal. The moment on Ru (0.14 μB) counts as induced, and not as a spin. Induced moments are by Hirshfeld's partitioning.", "All of one atom's couplings add up to: V +409, Cr +386 meV. In such a sum each counts as positive where it favours this order. The model fades them out between 12 and 24 Å, and each sum is of the faded ones, though the chief couplings are given whole. In the model, parallel spins lie 469 meV per spin above this order, with the structure held.", "In the model this order is stable against every small turn, so no spiral, canting or other order lies lower.", "Pairs with the small moments of V carry 90% of the couplings. Such moments change their size as they turn, which the model leaves out, so the temperatures are rough. In a ferrimagnet the Curie–Weiss temperature describes only the susceptibility far above the transition, and says little about the transition itself.", "The magnons are from linear spin-wave theory without anisotropy. The higher magnons would be broadened by the electrons' spin flips.", "The response is on a k-mesh of 1,728 points, with a smearing of 0.1 eV.", "A metal's distant couplings converge slowly. In our test on 142 metals of up to 16 atoms, by the force theorem, a k-mesh 1.5 times as fine, with the couplings faded out by 36 Å, changed the mean-field temperature by a median 1%. It changed those stiffnesses and magnon speeds that we would give as values by a median 3%, and one in ten by over 14%, and it reversed the order's stability against small turns in 9 of the metals."]}, "run_times": {"this_property": ["r²SCAN single point (4 atoms, 7×7×7 k-mesh, spin-polarised, light settings): 8 s on 4 vCPUs (Intel Xeon).", "r²SCAN single point with exchange couplings (4 atoms, 12×12×12 k-mesh, spin-polarised): 9.0 min on 4 vCPUs (Intel Xeon).", "UppASD, classical Heisenberg Monte Carlo temperature scan with the model's ground state and spin waves (2 spins and 2,196 couplings per cell, supercells of some thousands of spins): 6.7 min on 4 vCPUs (AMD EPYC).", "Together these used 63 vCPU-minutes."]}}